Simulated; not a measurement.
{"film": "amorphous HfO₂", "guest": "Nb", "method": "Plane-wave PAW DFT in our DFT code, at Γ, in fixed periodic cells with one added atom of the guest. Many starts were proposed by a learned potential, and r²SCAN found every structure here, with a cutoff of 330 eV, coarse grids and a held total spin. Energies are single points at those structures, with a free spin and the program's search for lower electronic states, in r²SCAN, r²SCAN+rVV10 and PBEsol at 570 eV, and in HSE06 and DD-PBE0 at 510 eV. (The cutoffs are smooth, and the program's warnings quote their upper ends, 10% higher.) Another method may prefer another site, spin or path than r²SCAN's. DD-PBE0 is PBE0 with 1/ε∞ of exact exchange, here 0.23. A full shell with a wide gap was tested for a magnetic state only in r²SCAN. There is no spin–orbit coupling, and no thermal or zero-point term. A cell's highest filled and lowest empty Kohn–Sham levels are given where they lie at the guest, shifted for its images, which can put them outside the gap.", "cells": "The film is modelled by 6 periodic cells, with no surface, which were chosen from 12 for a low energy and a wide gap. First the learned potential PET-MAD-S 1.6 quenched them from the melt at a median rate of about 70 K/ps, with springs to keep hot anions from pairing. r²SCAN, in an earlier build of our DFT code, then aged each by keeping whichever of over 100 local disturbances lowered it, and r²SCAN+rVV10 relaxed it to zero stress. This record uses 4 of them.", "check_against_measurements": "We found no measured energy of solution or charge level to check these against. Ten ions' bonds in silica, two silicate glasses and As₂Se₃ were a mean of 3.7% from those in X-ray absorption, and mostly too long, which missed our mark of 3%. The measured ions have compensating charges nearby, which these lack, and six are in a glass of another composition.", "known_errors": "Cells scatter by a median 0.14 eV, and in 10 trials another seed's first search moved the stablest energy by a mean of 0.15 eV (each about 6% of a typical one), and at worst by 0.65 eV. In cells four times as large, 9 energies at charge +1 moved by a mean of 0.02 eV (about 1%), 16 at +2 by 0.10 eV (2%), and 10 at higher charges by 0.25 eV (5%), and at worst by 0.53 eV. About a tenth of charged sites have a potential that is centred away from the guest, and can be further off. VASP's r²SCAN, at the same structures, differed from 21 energies of solution by a mean of 0.04 eV (1.5%). A search twice as hard found a site over 0.1 eV lower for 16 of 81 charges, and ended that much higher for 3. Real films have rarer and deeper sites, and other defects, than a few small cells do, and their density may differ.", "film_alone": {"atoms_in_a_cell": {"Hf": 36, "O": 72}, "density_g_per_cm3": 9.71, "r²SCAN_permittivity_at_Γ_as_a_median_of_three_cells": {"static": 19.0, "optical": 4.43}, "gap_at_Γ_eV": {"r²SCAN": 4.46, "r²SCAN+rVV10": 4.43, "PBEsol": 3.91, "HSE06": 5.57, "DD-PBE0": 6.14}}, "definitions": "An energy of solution is that of moving one atom from its own crystal (bcc Nb, relaxed in each semilocal method on a dense mesh), or from the vacuum, to the lowest site found in a cell. Any electrons go to or from the middle of that method's gap. A real contact sets another Fermi level, and each eV higher adds the charge × 1 eV, so a negative energy needn't mean that the metal dissolves. A charge is the whole cell's, and needn't be the guest's oxidation state. Its images are corrected by Kumagai and Oba's scheme. Charges from 0 to +5 were tried. A learned potential relaxed over 100 starts in a cell, in its voids and its bonds, and at each charge r²SCAN relaxed the lowest few and some others. In cell 3 r²SCAN also started from low sites found there for Sn, Ag and W. In cell 4 r²SCAN also started from low sites found there for In, V and Sc. The guest replaces no atom, so a slow reaction with the film could end lower. A charge has values only if r²SCAN leaves no loose electron, hole or spin in the film in at least half of the cells, though the film's own bonds may take up or give a pair of electrons. A level under 0 or over the gap lies in a band. Two of the film's atoms count as bonded up to 0.33 Å over their covalent radii's sum, unless both are Si, Ge, B or P and they share two or more N, O or C neighbours. A bond is listed as broken or made only if their distance also changes by over 0.5 Å, and a metal's contacts with metals, Si or Ge aren't listed.", "stablest_charge_at_mid-gap": {"r²SCAN": "+5", "r²SCAN+rVV10": "+5", "PBEsol": "+5", "HSE06": "+5", "DD-PBE0": "+5"}, "references'_moments_μB": {"the_free_atom": 5.0}, "mean_charge_levels_over_the_valence_edge_eV": {"r²SCAN": {"+5/+4": 2.35, "+4/+3": 2.65, "+3/+2": 3.24, "+2/+1": 3.57, "+1/0": 3.74}, "r²SCAN+rVV10": {"+5/+4": 2.33, "+4/+3": 2.63, "+3/+2": 3.22, "+2/+1": 3.55, "+1/0": 3.72}, "PBEsol": {"+5/+4": 2.2, "+4/+3": 2.31, "+3/+2": 2.97, "+2/+1": 3.16, "+1/0": 3.41}, "HSE06": {"+5/+4": 3.07, "+4/+3": 3.41, "+3/+2": 4.03, "+2/+1": 4.39, "+1/0": 4.55}, "DD-PBE0": {"+5/+4": 3.34, "+4/+3": 3.68, "+3/+2": 4.31, "+2/+1": 4.65, "+1/0": 4.82}}, "methods_agree_on": {"the_stablest_charge": true, "the_sign_from_its_crystal": true, "the_sign_from_the_free_atom": true}, "by_charge": {"0": {"mean_from_its_crystal_eV": {"r²SCAN": 2.66, "r²SCAN+rVV10": 2.39, "PBEsol": 2.51}, "mean_from_the_free_atom_eV": {"r²SCAN": -3.76, "r²SCAN+rVV10": -4.37, "PBEsol": -5.19, "HSE06": -3.28, "DD-PBE0": -3.33}, "r²SCAN_lowest_sites": {"cell 1": {"film's_bonds_changed": "none", "guest's_Bader_charge_e": 1.08, "cell's_moment_μB": 1.0, "guest's_Hirshfeld_moment_μB": 0.52, "highest_filled_level": {"over_the_film's_valence_edge_eV": 3.5, "share_on_the_guest": 0.46}}, "cell 2": {"from_its_crystal_eV": 2.26, "film's_bonds_changed": {"broken": {"Hf–O": 12}, "made": {"Hf–O": 14}}, "guest's_Bader_charge_e": 1.65, "cell's_moment_μB": 1.0, "guest's_Hirshfeld_moment_μB": 0.01, "highest_filled_level": {"over_the_film's_valence_edge_eV": 3.08, "share_on_the_guest": 0.45}}, "cell 3": {"from_its_crystal_eV": 2.6, "film's_bonds_changed": {"broken": {"Hf–O": 79}, "made": {"Hf–O": 80}}, "neighbours_Å": "O 2.17, O 2.18, O 2.18, O 2.18, O 2.21, O 2.25", "guest's_Bader_charge_e": 1.71, "cell's_moment_μB": 1.0, "guest's_Hirshfeld_moment_μB": 1.77, "highest_filled_level": {"over_the_film's_valence_edge_eV": 3.4, "share_on_the_guest": 0.49}}, "cell 4": {"from_its_crystal_eV": 2.31, "film's_bonds_changed": {"broken": {"Hf–O": 1}, "made": {"Hf–O": 1}}, "neighbours_Å": "O 2.12, O 2.23, O 2.24, O 2.30, O 2.31, O 2.33, Hf 2.75", "guest's_Bader_charge_e": 1.14, "cell's_moment_μB": 1.0, "guest's_Hirshfeld_moment_μB": 0.54, "highest_filled_level": {"over_the_film's_valence_edge_eV": 2.78, "share_on_the_guest": 0.43}}}}, "+1": {"mean_from_its_crystal_eV": {"r²SCAN": 1.15, "r²SCAN+rVV10": 0.89, "PBEsol": 1.06}, "mean_from_the_free_atom_eV": {"r²SCAN": -5.27, "r²SCAN+rVV10": -5.87, "PBEsol": -6.65, "HSE06": -5.05, "DD-PBE0": -5.09}, "r²SCAN_lowest_sites": {"cell 1": {"charge_correction_in_that_eV": 0.11, "film's_bonds_changed": "none", "neighbours_Å": "O 2.18, O 2.21, O 2.26, O 2.27, O 2.33, O 2.34, Hf 2.80", "guest's_Bader_charge_e": 1.32, "cell's_moment_μB": 2.0, "guest's_Hirshfeld_moment_μB": 1.22, "highest_filled_level": {"over_the_film's_valence_edge_eV": 2.96, "share_on_the_guest": 0.47}}, "cell 2": {"from_its_crystal_eV": 0.98, "charge_correction_in_that_eV": 0.15, "film's_bonds_changed": {"broken": {"Hf–O": 3}, "made": {"Hf–O": 6}}, "guest's_Bader_charge_e": 1.49, "cell's_moment_μB": 0, "highest_filled_level": {"over_the_film's_valence_edge_eV": 2.48, "share_on_the_guest": 0.4}}, "cell 3": {"from_its_crystal_eV": 0.84, "charge_correction_in_that_eV": 0.05, "film's_bonds_changed": {"broken": {"Hf–O": 78}, "made": {"Hf–O": 76}}, "neighbours_Å": "O 2.09, O 2.18, O 2.19, O 2.19, O 2.32, O 2.36", "guest's_Bader_charge_e": 1.5, "cell's_moment_μB": 2.0, "guest's_Hirshfeld_moment_μB": 1.31, "highest_filled_level": {"over_the_film's_valence_edge_eV": 3.35, "share_on_the_guest": 0.53}}, "cell 4": {"from_its_crystal_eV": 0.92, "charge_correction_in_that_eV": 0.04, "film's_bonds_changed": {"broken": {"Hf–O": 34}, "made": {"Hf–O": 33}}, "guest's_Bader_charge_e": 2.31, "cell's_moment_μB": 0, "lowest_empty_level": {"over_the_film's_valence_edge_eV": 4.11, "share_on_the_guest": 0.41}}}}, "+2": {"mean_from_its_crystal_eV": {"r²SCAN": -0.19, "r²SCAN+rVV10": -0.44, "PBEsol": -0.15}, "mean_from_the_free_atom_eV": {"r²SCAN": -6.61, "r²SCAN+rVV10": -7.2, "PBEsol": -7.86, "HSE06": -6.65, "DD-PBE0": -6.66}, "r²SCAN_lowest_sites": {"cell 1": {"charge_correction_in_that_eV": 0.23, "film's_bonds_changed": {"broken": {"Hf–O": 6}, "made": {"Hf–O": 4}}, "neighbours_Å": "O 2.10, O 2.16, O 2.20, O 2.22, O 2.25, O 2.31, O 2.61", "guest's_Bader_charge_e": 1.69, "cell's_moment_μB": 1.0, "guest's_Hirshfeld_moment_μB": 0.68, "highest_filled_level": {"over_the_film's_valence_edge_eV": 2.74, "share_on_the_guest": 0.58}}, "cell 2": {"from_its_crystal_eV": -0.35, "charge_correction_in_that_eV": 0.26, "film's_bonds_changed": {"broken": {"Hf–O": 12}, "made": {"Hf–O": 14}}, "neighbours_Å": "O 2.06, O 2.08, O 2.13, O 2.16, O 2.18, O 2.19, O 2.22", "guest's_Bader_charge_e": 1.92, "cell's_moment_μB": 1.0, "guest's_Hirshfeld_moment_μB": 0.67, "highest_filled_level": {"over_the_film's_valence_edge_eV": 2.52, "share_on_the_guest": 0.5}}, "cell 3": {"from_its_crystal_eV": -0.6, "charge_correction_in_that_eV": 0.25, "film's_bonds_changed": {"broken": {"Hf–O": 78}, "made": {"Hf–O": 76}}, "neighbours_Å": "O 2.14, O 2.15, O 2.18, O 2.19, O 2.21, O 2.25", "guest's_Bader_charge_e": 1.75, "cell's_moment_μB": 3.0, "guest's_Hirshfeld_moment_μB": 1.73, "highest_filled_level": {"over_the_film's_valence_edge_eV": 3.08, "share_on_the_guest": 0.47}}, "cell 4": {"from_its_crystal_eV": -0.36, "charge_correction_in_that_eV": 0.2, "film's_bonds_changed": {"broken": {"Hf–O": 33}, "made": {"Hf–O": 33}}, "neighbours_Å": "O 1.89, O 2.00, O 2.02, O 2.04, O 2.07, O 2.49", "guest's_Bader_charge_e": 2.32, "cell's_moment_μB": 1.0, "guest's_Hirshfeld_moment_μB": 0.03, "lowest_empty_level": {"over_the_film's_valence_edge_eV": 3.99, "share_on_the_guest": 0.47}}}}, "+3": {"mean_from_its_crystal_eV": {"r²SCAN": -1.2, "r²SCAN+rVV10": -1.45, "PBEsol": -1.16}, "mean_from_the_free_atom_eV": {"r²SCAN": -7.62, "r²SCAN+rVV10": -8.21, "PBEsol": -8.87, "HSE06": -7.9, "DD-PBE0": -7.9}, "r²SCAN_lowest_sites": {"cell 1": {"charge_correction_in_that_eV": 0.6, "film's_bonds_changed": {"broken": {"Hf–O": 6}, "made": {"Hf–O": 4}}, "neighbours_Å": "O 2.04, O 2.08, O 2.15, O 2.16, O 2.17, O 2.29, O 2.55", "guest's_Bader_charge_e": 2.07, "cell's_moment_μB": 0, "highest_filled_level": {"over_the_film's_valence_edge_eV": 1.92, "share_on_the_guest": 0.49}, "lowest_empty_level": {"over_the_film's_valence_edge_eV": 3.25, "share_on_the_guest": 0.56}}, "cell 2": {"charge_correction_in_that_eV": 0.66, "film's_bonds_changed": {"broken": {"Hf–O": 12}, "made": {"Hf–O": 15}}, "guest's_Bader_charge_e": 2.21, "cell's_moment_μB": 0, "highest_filled_level": {"over_the_film's_valence_edge_eV": 1.81, "share_on_the_guest": 0.36}, "lowest_empty_level": {"over_the_film's_valence_edge_eV": 3.22, "share_on_the_guest": 0.46}}, "cell 3": {"from_its_crystal_eV": -1.74, "charge_correction_in_that_eV": 0.71, "film's_bonds_changed": {"broken": {"Hf–O": 78}, "made": {"Hf–O": 77}}, "guest's_Bader_charge_e": 2.08, "cell's_moment_μB": 2.0, "guest's_Hirshfeld_moment_μB": 1.29, "highest_filled_level": {"over_the_film's_valence_edge_eV": 2.68, "share_on_the_guest": 0.54}, "lowest_empty_level": {"over_the_film's_valence_edge_eV": 3.94, "share_on_the_guest": 0.32}}, "cell 4": {"from_its_crystal_eV": -1.81, "charge_correction_in_that_eV": 0.58, "film's_bonds_changed": {"broken": {"Hf–O": 35}, "made": {"Hf–O": 32}}, "guest's_Bader_charge_e": 2.32, "cell's_moment_μB": 0, "highest_filled_level": {"over_the_film's_valence_edge_eV": 2.17, "share_on_the_guest": 0.3}, "lowest_empty_level": {"over_the_film's_valence_edge_eV": 3.72, "share_on_the_guest": 0.48}}}}, "+4": {"mean_from_its_crystal_eV": {"r²SCAN": -1.62, "r²SCAN+rVV10": -1.86, "PBEsol": -1.52}, "mean_from_the_free_atom_eV": {"r²SCAN": -8.04, "r²SCAN+rVV10": -8.62, "PBEsol": -9.22, "HSE06": -8.53, "DD-PBE0": -8.51}, "r²SCAN_lowest_sites": {"cell 1": {"charge_correction_in_that_eV": 1.14, "film's_bonds_changed": {"broken": {"Hf–O": 6}, "made": {"Hf–O": 4}}, "neighbours_Å": "O 1.96, O 2.04, O 2.05, O 2.12, O 2.16, O 2.31, O 2.48", "guest's_Bader_charge_e": 2.43, "cell's_moment_μB": 1.0, "guest's_Hirshfeld_moment_μB": 0.61, "highest_filled_level": {"over_the_film's_valence_edge_eV": 1.22, "share_on_the_guest": 0.5}, "lowest_empty_level": {"over_the_film's_valence_edge_eV": 2.72, "share_on_the_guest": 0.46}}, "cell 2": {"from_its_crystal_eV": -1.39, "charge_correction_in_that_eV": 1.33, "film's_bonds_changed": {"broken": {"Hf–O": 15}, "made": {"Hf–O": 18}}, "guest's_Bader_charge_e": 2.51, "cell's_moment_μB": 1.0, "guest's_Hirshfeld_moment_μB": 0.57, "highest_filled_level": {"over_the_film's_valence_edge_eV": 1.67, "share_on_the_guest": 0.47}, "lowest_empty_level": {"over_the_film's_valence_edge_eV": 3.15, "share_on_the_guest": 0.35}}, "cell 3": {"from_its_crystal_eV": -2.4, "charge_correction_in_that_eV": 1.29, "film's_bonds_changed": {"broken": {"Hf–O": 78}, "made": {"Hf–O": 76}}, "guest's_Bader_charge_e": 2.46, "cell's_moment_μB": 1.0, "guest's_Hirshfeld_moment_μB": 0.68, "highest_filled_level": {"over_the_film's_valence_edge_eV": 2.19, "share_on_the_guest": 0.57}, "lowest_empty_level": {"over_the_film's_valence_edge_eV": 3.19, "share_on_the_guest": 0.52}, "atoms_within_3.6_Å_of_the_guest_xyz": "O -0.50 -0.09 1.94; O 1.71 -0.98 0.50; O -0.90 0.48 -1.77; O -0.70 -1.93 0.02; O 1.47 1.20 -0.89; O -0.83 1.97 0.36; O 1.36 -1.18 -2.12; Hf 0.87 0.71 -2.92; Hf 1.63 -2.66 -0.67; Hf 1.13 3.02 0.40; Hf -1.02 1.78 2.55; Hf -1.65 2.40 -1.58; Hf 3.32 0.22 0.04; Hf -0.53 -2.04 2.60; Hf -2.78 -2.24 -0.03"}, "cell 4": {"from_its_crystal_eV": -2.4, "charge_correction_in_that_eV": 0.84, "film's_bonds_changed": {"broken": {"Hf–O": 32}, "made": {"Hf–O": 31}}, "guest's_Bader_charge_e": 2.51, "cell's_moment_μB": 1.0, "guest's_Hirshfeld_moment_μB": 0.59, "highest_filled_level": {"over_the_film's_valence_edge_eV": 2.3, "share_on_the_guest": 0.5}}}}}, "doubts": ["Some of these results are doubtful; see the notes after them."], "notes_on_the_results": {"doubts": ["At charge 0 in cell 2, in PBEsol, an electron lies in the film, away from the guest.", "At charge 0 in cell 2, in r²SCAN, r²SCAN+rVV10, HSE06 and DD-PBE0, much of the spin lies in the film, away from the guest.", "At charge 0 in cell 3, in r²SCAN, r²SCAN+rVV10, PBEsol, HSE06 and DD-PBE0, an electron lies in the film, away from the guest.", "At charge 0 in cell 3, the film ends 0.09 eV lower in r²SCAN once the guest is taken out again, and that gain isn't counted.", "At charge 0, the cells' sites rank quite differently in PBEsol than in r²SCAN, so the mean there is probably too high, and its levels unsure.", "At charge +1 in cell 3, the film ends 0.08 eV lower in r²SCAN once the guest is taken out again, and that gain isn't counted.", "At charge +1 in cell 4, in r²SCAN, r²SCAN+rVV10, PBEsol, HSE06 and DD-PBE0, an electron lies in the film, away from the guest.", "At charge +1, the cells' sites rank quite differently in PBEsol than in r²SCAN, so the mean there is probably too high, and its levels unsure.", "At charge +2 in cell 3, in r²SCAN, r²SCAN+rVV10, PBEsol, HSE06 and DD-PBE0, much of the spin lies in the film, away from the guest.", "At charge +2 in cell 3, the film ends 0.09 eV lower in r²SCAN once the guest is taken out again, and that gain isn't counted.", "At charge +2 in cell 4, in r²SCAN, r²SCAN+rVV10, PBEsol, HSE06 and DD-PBE0, an electron lies in the film, away from the guest.", "At charge +2, the cells' sites rank quite differently in PBEsol than in r²SCAN, so the mean there is probably too high, and its levels unsure.", "At charge +3 in cell 3, the film ends 0.09 eV lower in r²SCAN once the guest is taken out again, and that gain isn't counted.", "At charge +3, the cells' sites rank quite differently in PBEsol than in r²SCAN, so the mean there is probably too high, and its levels unsure.", "At charge +4 in cell 3, the film ends 0.09 eV lower in r²SCAN once the guest is taken out again, and that gain isn't counted.", "At charge +4, the cells' sites rank quite differently in PBEsol than in r²SCAN, so the mean there is probably too high, and its levels unsure.", "At charge +5 in cell 3, the film ends 0.08 eV lower in r²SCAN once the guest is taken out again, and that gain isn't counted.", "At charge +5, the cells' sites rank quite differently in PBEsol than in r²SCAN, so the mean there is probably too high, and its levels unsure."]}, "run_times": ["the guest's starting places, by geometry alone, 4 runs: 6 s each on 4 vCPUs (AMD EPYC).", "relaxations with a learned potential, and not DFT, 48 runs (109 atoms): 4 to 23 s each on one shared H100.", "relaxations at each charge, in r²SCAN at the searches' cutoff, in our DFT code, 4 runs (109 atoms): 267 to 316 s each on one H100.", "relaxations at each charge, in r²SCAN at the searches' cutoff, in our DFT code, 16 runs (109 atoms): 417 to 6,401 s each on 4 vCPUs (AMD EPYC 9755).", "single points in r²SCAN, then r²SCAN+rVV10, then PBEsol, with the search for lower states, in our DFT code, 28 runs (108 to 109 atoms): 116 to 826 s each on 8 vCPUs (AMD EPYC, AMD EPYC 9755).", "single points in HSE06, then DD-PBE0, with the search for lower states, in our DFT code, 4 runs (108 atoms): 16 to 25 s each on one H200.", "relaxations of the film with the guest taken out, in r²SCAN at the searches' cutoff, in our DFT code, 7 runs (108 atoms): 408 to 1,305 s each on 4 vCPUs (AMD EPYC 9755).", "single points in r²SCAN, with the search for lower states, in our DFT code, 7 runs (108 atoms): 133 to 619 s each on 8 vCPUs (AMD EPYC 9755).", "single points in HSE06, then DD-PBE0, with the search for lower states, in our DFT code, 24 runs (109 atoms): 17 to 70 s each on one H100.", "the free atom in r²SCAN, in our DFT code (1 atoms): 62 s on 8 vCPUs (AMD EPYC).", "the free atom in r²SCAN+rVV10, in our DFT code (1 atoms): 88 s on 8 vCPUs (AMD EPYC).", "the free atom in PBEsol, in our DFT code (1 atoms): 135 s on 8 vCPUs (AMD EPYC).", "the free atom in HSE06, in our DFT code (1 atoms): 79 s on 8 vCPUs (AMD EPYC).", "the free atom in DD-PBE0, in our DFT code (1 atoms): 191 s on 8 vCPUs (Intel Xeon Platinum 8259CL).", "the guest's own crystal, relaxed in r²SCAN, in our DFT code (1 atoms): 11 s on 8 vCPUs (AMD EPYC).", "the guest's own crystal, relaxed in r²SCAN+rVV10, in our DFT code (1 atoms): 13 s on 8 vCPUs (AMD EPYC).", "the guest's own crystal, relaxed in PBEsol, in our DFT code (1 atoms): 10 s on 8 vCPUs (AMD EPYC)."]}